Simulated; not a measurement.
{"material": "amorphous GeO₂", "defect": "La in place of Ge", "method": "These results are calculated by density functional theory, in the hybrid HSE06 unless a key names another functional. The film is modelled by 6 periodic cells, with no surface, which were chosen from 11 for a low energy and a wide gap. First the learned potential PET-MAD-S 1.6 quenched them from the melt at about 60 K/ps, with springs to keep hot anions from pairing. r²SCAN then aged each by keeping whichever of over 100 local disturbances lowered it, and r²SCAN+rVV10 relaxed it to zero stress. Plain r²SCAN then relaxed its atoms once more. Each site is a random Ge atom of a cell. The film only relaxes about the defect, and isn't melted or annealed with it, so an impurity that was there during growth may be bonded otherwise. Our plane-wave PAW DFT code relaxed each charge at fixed volume and spin, first in r²SCAN (500 eV) from distorted starts and from the neighbouring charges' structures, and then in HSE06 (450 eV) from the best of those, at the k-point (¼, ¼, ¼), with Γ too for the band edges. Spin–orbit coupling and zero-point motion are left out. Charged cells have Kumagai and Oba's correction, and vertical levels that of Gake et al., both in our own code, with the film's dielectric constants from perturbation theory in r²SCAN, at Γ in one to three of its cells.", "known_error": "In our tests, mostly on vacancies, H and main-group guests in oxides and nitrides, a site's thermodynamic level in HSE06 moved by 0.05 eV in VASP at the same structures (root mean square), by 0.2 in a cell four times as large, and by 0.2 with 60% more starts, which moved a mean of six sites by 0.1. Most hardly moved, and a few by 1 eV or more. Those starts moved HSE06's vertical levels by 0.4 eV, and formation energies in both HSE06 and r²SCAN by 0.2, apart from two sites in Si₃N₄. Where we compared them, HSE06's gaps of such cells lay from about 1.5 eV under measured ones (SiO₂ and AlN) to about 1 over (Nb₂O₅), so whether a level near an edge is in a real film's gap isn't settled.", "check_against_measurements": "In HSE06, eleven vertical levels in amorphous oxides were 0.9 eV from measured absorption, photoemission and detrapping energies (root mean square), which misses our bar of 0.6, though an absorption also has the attraction that these leave out. The error in a change was 1.2 eV, against 2.1 for predicting none. HSE06's thermodynamic levels in two silicate glasses failed against redox potentials in melts: under 80% of pairs were in order, and changes were worse than predicting none. A melt compensates each charge and these cells don't, and the errors follow the defect's charge, by about 1 eV for each unit.", "definitions": "A level is the Fermi level at which two relaxed charges are equal in energy, whatever barrier lies between them. A vertical level keeps the atoms of its first charge, and has no attraction between electron and hole. Each method's edges are its own highest filled and lowest empty levels of the same cell with nothing added. They can be tail states, and they and the film's own traps can lie on the miscoordinated atoms that a fast quench leaves. U is the level at which a charge gains an electron less that at which it loses one. It is given only at sites where every carrier is on or beside the defect, and the spin on the La changes in both steps with no bond between anions made or broken, so its mean needn't be the difference of the mean levels. A carrier counts as spread if under about half of it lies in a sphere of 15 atoms' volume. So small a cell can't hold a shallow, hydrogen-like state. A state with no unpaired electron is spin-restricted. Each method has its own state of each charge, which is the lowest that it found, except that one with a spread carrier has to be 0.7 eV lower to count, and one with a carrier trapped elsewhere 0.5 eV. Charges that weren't tried can be lower, as the film itself can trap further carriers. A bond is any contact within 0.45 Å of the covalent radii's sum that no third atom bridges at over 80°. Formation energies have the Fermi level at the method's own valence edge, and exchange atoms with double hcp La and Ge. They leave out what the glass itself gained, where undoing the defect shows a gain. If the La held all the change, its formal valence would be the charge plus 4. An atom's spin or share is that in its Voronoi cell.", "charges_tried": ["0", "−1"], "site": "1 of 6", "place_angstrom": [1.94, 11.64, 7.79], "bonds_of_the_Ge_that_was_there_in_r2scan": "O at 1.73, O at 1.74, O at 1.74, O at 1.75 Å", "the_host_cells_atoms_by_number_of_bonds_in_r2scan": {"Ge": {"4": 36}, "O": {"2": 72}}, "structure_before_relaxing_made_from_the_r2scan_host": {"lattice_angstrom": [[11.444, -0.068, -0.373], [-0.068, 12.42, 0.459], [-0.373, 0.459, 12.699]], "positions_angstrom": {"Ge1": [3.76, 1.46, 8.54], "Ge2": [0.64, 10.19, 10.14], "Ge3": [9.76, 11.11, 5.65], "Ge4": [7.08, 12.01, 9.67], "Ge5": [5.91, 4.74, 8.58], "Ge6": [6.96, 0.12, 1.42], "Ge7": [3.32, 8.8, 7.38], "Ge8": [0.88, 7.41, 3.14], "Ge9": [10.49, 8.45, 7.55], "Ge10": [5.76, 1.45, 11.22], "Ge11": [6.03, 5.96, 5.7], "Ge12": [4.54, 4.21, 11.34], "Ge13": [0.27, 11.69, 3.42], "Ge14": [8.16, 3.76, 5.12], "Ge15": [1.44, 3.83, 12.11], "Ge16": [4.86, 7.42, 12.42], "Ge17": [2.68, 9.98, 2.54], "Ge18": [5.54, 9.24, 9.69], "Ge19": [11.09, 4.19, 6.23], "Ge20": [-0.17, 1.21, 6.78], "Ge21": [9.24, 10.26, 10.93], "Ge22": [9.39, 7.96, 2.38], "Ge23": [6.57, 2.08, 7.36], "Ge24": [7.41, 10.18, 3.67], "Ge25": [11.04, 1.77, 0.88], "Ge26": [1.26, 6.89, 6.11], "Ge27": [7.54, 7.35, 8.1], "Ge28": [8.21, 2.91, 2.11], "Ge29": [0.89, 6.27, 0.23], "Ge30": [9.81, 11.58, 0.73], "Ge31": [2.2, 9.34, 12.5], "Ge32": [4.9, 8.51, 4.62], "Ge33": [7.41, 5.89, 1.35], "Ge34": [0.74, 2.91, 9.08], "Ge35": [9.13, 7.42, 12.09], "O36": [2.0, 11.35, 3.38], "O37": [0.73, 11.54, 9.04], "O38": [10.75, 7.72, 3.42], "O39": [8.85, 8.56, 10.79], "O40": [8.56, 11.0, 12.35], "O41": [9.99, 7.98, 0.74], "O42": [-0.13, 2.69, 5.87], "O43": [2.2, 10.05, 10.9], "O44": [10.34, 1.03, 12.32], "O45": [4.0, 8.82, 8.98], "O46": [7.2, 0.84, 10.44], "O47": [-0.19, 7.68, 6.62], "O48": [9.27, 7.39, 8.2], "O49": [3.12, 3.36, 11.92], "O50": [4.82, 2.18, 7.36], "O51": [8.93, 3.19, 3.67], "O52": [0.53, 3.16, 10.78], "O53": [8.59, 9.48, 2.59], "O54": [8.43, 6.52, 2.62], "O55": [9.79, 12.65, 6.44], "O56": [5.65, 8.4, 11.22], "O57": [6.99, 0.42, 7.7], "O58": [0.75, 5.27, 5.72], "O59": [0.22, 4.37, 8.26], "O60": [11.0, 10.74, 1.7], "O61": [6.97, 1.68, 2.2], "O62": [11.59, 8.7, 8.89], "O63": [5.23, 5.09, 7.0], "O64": [6.9, 4.88, 4.66], "O65": [10.4, 6.26, 11.86], "O66": [4.81, 5.71, 12.12], "O67": [1.22, 12.79, 6.71], "O68": [9.61, 2.77, 1.06], "O69": [6.83, 8.86, 8.59], "O70": [6.88, 6.09, 9.13], "O71": [2.57, 7.23, 7.22], "O72": [4.83, 6.77, 4.71], "O73": [4.55, 9.16, 6.2], "O74": [8.69, -0.15, 1.33], "O75": [0.0, 0.98, 2.76], "O76": [1.9, 7.39, 4.55], "O77": [6.58, 8.83, 4.34], "O78": [4.05, 9.3, 3.34], "O79": [2.1, 10.03, 7.13], "O80": [0.99, 2.8, 0.84], "O81": [7.37, 2.39, 5.86], "O82": [7.71, 6.5, 12.42], "O83": [2.35, 2.47, 8.58], "O84": [0.73, 8.37, 12.38], "O85": [6.99, 3.35, 8.51], "O86": [9.37, 4.56, 6.12], "O87": [4.39, 1.25, 10.16], "O88": [9.79, 9.9, 6.9], "O89": [6.29, 11.24, 2.87], "O90": [8.56, 11.1, 9.56], "O91": [7.15, 7.08, 6.42], "O92": [11.1, 10.93, 4.53], "O93": [5.89, 3.14, 11.66], "O94": [1.48, 8.75, 2.23], "O95": [4.52, 4.48, 9.6], "O96": [3.01, 10.24, 0.84], "O97": [10.94, 10.61, 10.99], "O98": [3.29, 8.02, 12.79], "O99": [8.21, 11.12, 4.89], "O100": [0.92, 6.08, 1.99], "O101": [5.96, 0.07, 0.0], "O102": [3.44, 12.25, 8.41], "O103": [5.73, 10.94, 10.03], "O104": [7.15, 4.21, 1.62], "O105": [1.58, 5.57, 12.19], "O106": [-0.32, 1.65, 8.48], "O107": [6.05, 6.98, 1.27], "La108": [1.94, 11.64, 7.79]}}, "gap_in_hse06_ev": 5.41, "gap_in_r2scan_ev": 4.13, "levels": [{"charges": "0/−1", "above_valence_edge_in_hse06_ev": 2.53, "below_conduction_edge_in_hse06_ev": 2.88, "above_valence_edge_in_r2scan_ev": 1.71, "notes_on_hse06": ["Here the spin changes on the atoms beside the La, and hardly on the La itself."]}], "vertical_levels": [{"from_charge": "0", "to_charge": "−1", "above_valence_edge_in_hse06_ev": 4.62, "below_conduction_edge_in_hse06_ev": 0.79}, {"from_charge": "−1", "to_charge": "0", "above_valence_edge_in_hse06_ev": 1.05, "below_conduction_edge_in_hse06_ev": 4.35}], "states_in_hse06": [{"charge": "0", "unpaired_electrons": 1, "carriers": "on or beside the defect", "lowest_of_the_charges_tried_at_fermi_levels": "below 2.53 eV", "formation_energy_in_r2scan_ev": -2.75, "bonds_of_the_added_La": "O at 2.20, O at 2.33, O at 2.37, O at 2.42, O at 2.67, O at 2.67, O at 3.05 Å", "atoms_with_most_spin": [{"atom": "O67", "spin": 0.72, "from_the_added_atom_angstrom": 2.4, "bonds": "Ge at 1.83, La at 2.37 Å"}, {"atom": "O102", "spin": 0.25, "from_the_added_atom_angstrom": 2.2, "bonds": "Ge at 1.72, La at 2.20 Å"}], "other_minima": [{"uncorrected_energy_over_this_in_hse06_ev": 0.07, "unpaired_electrons": 1}], "unpaired_electrons_tried_in_either_method": [1], "starts": {"HSE06": 3, "r²SCAN": 9}, "largest_force_ev_per_angstrom": 0.041, "relaxed_positions_of_atoms_that_moved_over_0.15_angstrom": {"Ge1": [3.55, 1.57, 8.54], "Ge2": [0.83, 10.25, 9.56], "Ge3": [9.83, 11.04, 5.8], "Ge4": [7.0, 11.91, 9.56], "Ge7": [3.23, 8.3, 7.68], "Ge8": [0.81, 7.28, 3.31], "Ge9": [10.51, 8.27, 7.43], "Ge10": [5.63, 1.37, 11.16], "Ge13": [0.29, 11.75, 3.57], "Ge14": [8.01, 3.68, 5.1], "Ge15": [1.52, 3.93, 12.3], "Ge18": [5.78, 9.02, 9.62], "Ge19": [10.76, 3.89, 6.58], "Ge20": [-0.14, 0.79, 7.41], "Ge21": [9.55, 10.4, 10.71], "Ge22": [9.3, 7.83, 2.52], "Ge23": [6.41, 2.03, 7.29], "Ge24": [7.38, 10.28, 3.86], "Ge25": [11.22, 1.84, 1.05], "Ge26": [1.25, 6.46, 6.23], "Ge27": [7.69, 7.17, 8.02], "Ge30": [9.96, 11.65, 0.74], "Ge31": [2.18, 9.44, 12.29], "Ge32": [4.78, 8.69, 4.77], "Ge34": [0.65, 2.86, 9.41], "Ge35": [9.17, 7.61, 12.15], "O37": [0.53, 11.42, 8.25], "O38": [10.65, 7.55, 3.56], "O39": [9.07, 8.71, 10.82], "O40": [9.0, 11.07, 12.23], "O41": [9.9, 8.07, 0.9], "O42": [-0.67, 2.3, 6.51], "O43": [2.23, 10.07, 10.68], "O44": [10.67, 1.03, 12.53], "O45": [4.5, 8.11, 8.83], "O46": [7.03, 0.65, 10.41], "O47": [0.17, 7.76, 6.61], "O48": [9.41, 7.03, 7.96], "O49": [3.18, 3.46, 12.01], "O50": [4.68, 2.27, 7.39], "O52": [0.51, 3.23, 11.09], "O53": [8.24, 9.14, 2.88], "O54": [8.41, 6.34, 2.58], "O55": [9.78, 12.34, 6.9], "O56": [5.8, 8.47, 11.27], "O57": [6.82, 0.38, 7.62], "O58": [0.51, 4.91, 6.08], "O59": [-0.2, 4.17, 8.62], "O60": [10.84, 10.79, 2.01], "O62": [11.29, 8.75, 8.89], "O65": [10.41, 6.39, 11.96], "O66": [4.87, 5.78, 11.97], "O67": [1.36, 13.46, 6.96], "O69": [7.2, 8.71, 8.67], "O70": [6.97, 5.96, 9.04], "O71": [2.61, 6.71, 7.32], "O72": [4.93, 6.97, 4.71], "O73": [3.78, 9.14, 6.17], "O74": [8.66, -0.09, 1.06], "O75": [0.13, 1.04, 2.93], "O76": [1.84, 6.82, 4.63], "O77": [6.29, 9.52, 5.0], "O79": [2.13, 9.56, 8.11], "O80": [1.16, 2.9, 1.09], "O81": [7.1, 2.33, 5.73], "O82": [7.74, 6.66, 12.37], "O83": [2.31, 2.75, 8.87], "O84": [0.73, 8.5, 12.53], "O86": [9.13, 4.44, 6.21], "O87": [4.27, 1.16, 10.1], "O88": [9.62, 9.48, 6.53], "O92": [11.39, 11.17, 4.87], "O94": [1.33, 8.81, 2.71], "O96": [2.81, 10.21, 0.85], "O97": [11.2, 10.81, 10.5], "O98": [3.34, 8.18, 12.59], "O99": [8.54, 11.29, 4.67], "O102": [3.03, 12.52, 8.23], "O103": [5.68, 10.75, 9.67], "O104": [7.23, 4.14, 1.39], "O105": [1.62, 5.68, 12.29], "O106": [-0.14, 1.34, 9.08], "La108": [2.26, 11.3, 6.57]}}, {"charge": "−1", "unpaired_electrons": 0, "lowest_of_the_charges_tried_at_fermi_levels": "above 2.53 eV", "formation_energy_in_r2scan_ev": -1.03, "correction_included_in_hse06_ev": 0.03, "bonds_of_the_added_La": "O at 2.17, O at 2.19, O at 2.37, O at 2.43, O at 2.83, O at 2.88 Å", "unpaired_electrons_tried_in_either_method": [0], "starts": {"HSE06": 1, "r²SCAN": 8}, "largest_force_ev_per_angstrom": 0.016, "relaxed_positions_of_atoms_that_moved_over_0.15_angstrom": {"Ge2": [0.86, 10.26, 9.53], "Ge3": [9.83, 11.01, 5.75], "Ge7": [3.22, 8.33, 7.66], "Ge8": [0.82, 7.27, 3.29], "Ge9": [10.49, 8.28, 7.43], "Ge15": [1.53, 3.89, 12.25], "Ge18": [5.77, 9.04, 9.63], "Ge19": [10.73, 3.99, 6.58], "Ge20": [-0.18, 0.91, 7.18], "Ge21": [9.59, 10.37, 10.7], "Ge22": [9.3, 7.81, 2.51], "Ge24": [7.36, 10.25, 3.85], "Ge25": [11.2, 1.82, 1.02], "Ge26": [1.26, 6.48, 6.22], "Ge27": [7.67, 7.19, 8.03], "Ge30": [9.97, 11.63, 0.7], "Ge31": [2.16, 9.41, 12.27], "Ge32": [4.75, 8.67, 4.75], "Ge34": [0.71, 2.83, 9.31], "Ge35": [9.17, 7.59, 12.14], "O37": [0.57, 11.46, 8.29], "O38": [10.66, 7.51, 3.54], "O39": [9.07, 8.69, 10.82], "O40": [8.98, 11.06, 12.2], "O41": [9.91, 8.05, 0.9], "O42": [-0.93, 2.43, 6.5], "O43": [2.25, 10.01, 10.66], "O44": [10.63, 1.05, 12.47], "O45": [4.5, 8.15, 8.82], "O46": [7.09, 0.68, 10.42], "O47": [0.13, 7.73, 6.61], "O48": [9.39, 7.05, 7.97], "O49": [3.22, 3.46, 12.05], "O52": [0.59, 3.15, 11.01], "O53": [8.26, 9.13, 2.87], "O54": [8.41, 6.33, 2.57], "O55": [9.77, 12.33, 6.83], "O56": [5.78, 8.48, 11.27], "O58": [0.52, 4.93, 6.04], "O59": [-0.1, 4.22, 8.59], "O60": [10.89, 10.78, 1.92], "O62": [11.24, 8.78, 8.89], "O65": [10.39, 6.35, 11.98], "O66": [4.89, 5.77, 11.99], "O67": [1.14, 13.33, 6.6], "O69": [7.19, 8.73, 8.68], "O70": [6.95, 5.98, 9.05], "O71": [2.62, 6.72, 7.31], "O72": [4.91, 6.94, 4.69], "O73": [3.78, 9.14, 6.15], "O74": [8.69, -0.12, 1.08], "O75": [0.1, 1.01, 2.89], "O76": [1.86, 6.84, 4.62], "O77": [6.27, 9.48, 4.96], "O79": [2.09, 9.53, 8.09], "O80": [1.15, 2.88, 1.03], "O81": [7.17, 2.37, 5.76], "O82": [7.73, 6.65, 12.37], "O83": [2.35, 2.66, 8.75], "O84": [0.71, 8.46, 12.51], "O86": [9.12, 4.63, 6.2], "O88": [9.59, 9.47, 6.51], "O92": [11.33, 11.01, 4.76], "O94": [1.32, 8.79, 2.67], "O96": [2.8, 10.18, 0.82], "O97": [11.25, 10.77, 10.55], "O98": [3.32, 8.13, 12.61], "O99": [8.49, 11.27, 4.66], "O103": [5.74, 10.78, 9.74], "O104": [7.22, 4.14, 1.41], "O106": [-0.16, 1.39, 8.89], "La108": [2.3, 11.49, 6.67]}}]}